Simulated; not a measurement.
{"formula": "YCd4O(BO3)3", "space_group": "Cm", "property": "relaxed structure and ground state", "method": {"name": "r²SCAN", "program": "VASP 6.6.1", "in_general": "The crystal is relaxed with density functional theory in VASP, a plane-wave PAW code, using r²SCAN, a meta-GGA functional, with spin. DFT starts from a learned potential's guess (PET-MAD or PET-OMat) where that lies near the starting structure, and from the starting structure too where the guess goes far. A few collinear magnetic orders are tried wherever a moment survives, and the relaxation keeps the starting symmetry unless such an order lowers it. All this is at 0 K, for perfectly ordered crystals, without zero-point energy, spin–orbit coupling, a Hubbard U or long-range dispersion forces. VASP gives the energies, forces and stresses, and our own optimiser moves the atoms and the cell, with the stress corrected for the finite cutoff."}, "values": {"volume_Å3_per_atom": 11.9, "density_g_per_cm3": 5.67, "formation_energy_eV_per_atom": -2.245, "cohesive_energy_eV_per_atom": 5.3, "band_gap_eV": 2.65, "least_direct_gap_eV": 2.8, "magnetic_order": "none"}, "structure": {"cell": {"a": 7.924, "b": 15.725, "c": 3.49, "beta": 99.98}, "sites": [["Y", "2a", 0.0007, 0, -0.0039], ["Cd", "4b", 0.1401, 0.3882, 0.3348], ["Cd", "4b", 0.2614, 0.184, 0.6337], ["B", "2a", 0.3693, 0, 0.7061], ["B", "4b", 0.4512, 0.3038, 0.0867], ["O", "2a", 0.1951, 0, 0.5837], ["O", "2a", 0.8236, 0, 0.4234], ["O", "4b", 0.0878, 0.1417, 0.0688], ["O", "4b", 0.2902, 0.324, 0.8919], ["O", "4b", 0.4555, 0.0762, 0.7666], ["O", "4b", 0.4758, 0.2322, 0.3122]], "relaxed_in": "r²SCAN", "starting_structure": "a measured one from the Crystallography Open Database", "before_relaxation": {"space_group": "Cm", "cell": {"a": 7.963, "b": 15.793, "c": 3.471, "beta": 100.09}, "sites": [["Y", "2a", 0, 0, 0], ["Cd", "4b", 0.1462, 0.388, 0.3361], ["Cd", "4b", 0.2625, 0.1785, 0.6401], ["B", "2a", 0.374, 0, 0.7052], ["B", "4b", 0.449, 0.302, 0.0752], ["O", "2a", 0.2026, 0, 0.5902], ["O", "2a", 0.8226, 0, 0.4242], ["O", "4b", 0.0844, 0.1422, 0.0782], ["O", "4b", 0.2881, 0.3209, 0.8862], ["O", "4b", 0.4615, 0.0763, 0.7642], ["O", "4b", 0.4723, 0.2302, 0.3012]]}}, "measured": ["Measured at an unlisted temperature: a = 7.963 Å, b = 15.793 Å, c = 3.471 Å and β = 100.09° (Zou et al., Journal of Materials Chemistry, 2012; COD 7208620). The relaxed volume is 0.3% smaller. In the measured cell, the relaxed fractional coordinates put every atom within 0.09 Å of its measured place."], "notes_on_the_results": {"notes": ["Relaxed YCd₄O(BO₃)₃: space group Cm, 18 atoms in the primitive cell, 11.90 Å³ per atom, 5.67 g/cm³", "Neighbours: Y has 6 O at 2.22 to 2.34 Å [YO₆ octahedron, angles 77 to 103°]. Cd1 has 6 O at 2.27 to 2.34 Å [CdO₆ octahedron, angles 79 to 103°]. Cd2 has 7 O (5 at 2.28 to 2.37 and 2 at 2.69 to 2.77 Å) [1 more O at 2.94 Å]. B1 and B2 have 3 O at 1.37 to 1.39 Å. O1 has 1 B at 1.37 Å and 2 Y at 2.28 and 2.34 Å. O2 has 2 Y at 2.22 and 2.23 Å and 2 Cd at 2.27 Å. O3 has 1 B at 1.39 Å, 2 Cd at 2.30 and 2.32 Å and 1 Y at 2.33 Å. O4 and O5 have 1 B at 1.37 to 1.38 Å and 3 Cd at 2.28 to 2.37 Å. O6 has 1 B at 1.37 Å and 4 Cd (2 at 2.29 to 2.32 and 2 at 2.69 to 2.77 Å). The shortest Cd–B distance is 2.74 Å, Cd–Cd 3.46 Å, Y–Y 3.49 Å and Y–Cd 3.72 Å.", "Formation energy: −2.245 eV per atom, from hcp Y (space group P6_3/mmc, ferromagnetic in r²SCAN, unlike the real metal; the moments lower it by about 40 meV per atom), hcp Cd (space group P6_3/mmc), α-rhombohedral B (space group R-3m) and O₂ molecules.", "Magnetism: no moments survive from a start with parallel spins.", "Band gap (r²SCAN): 2.65 eV, indirect, from the zone-boundary point k = (0, 1, 0) to Γ. The least direct gap is 2.80 eV, at Γ. Here k is in the reciprocal axes of the conventional cell."]}, "run_times": {"this_calculation": ["VASP, r²SCAN single point (18 atoms, 24 k-points, spin-polarised, light settings): 3.9 min on 4 vCPUs (Intel Xeon).", "VASP, r²SCAN single point (18 atoms, 105 k-points): 3.7 min on 16 vCPUs (AMD EPYC).", "The learned potential PET-OMat, finite-difference Hessian to precondition DFT's relaxation (18 atoms): 11 s on 4 vCPUs (Intel Xeon).", "VASP, r²SCAN relaxation (18 atoms, 24 k-points, 2 steps): 3.4 min on 16 vCPUs (AMD EPYC).", "VASP, r²SCAN single point with band energies (18 atoms, 48 k-points, bands at 107 k-points): 8.4 min on 16 vCPUs (AMD EPYC).", "Together these used 4.4 vCPU-hours."]}}